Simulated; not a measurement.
{"formula": "VO", "space_group": "Pmmn", "property": "relaxed structure and ground state", "method": {"name": "r²SCAN", "program": "VASP 6.6.1", "in_general": "The crystal is relaxed with density functional theory in VASP, a plane-wave PAW code, using r²SCAN, a meta-GGA functional, with spin. DFT starts from a learned potential's guess (PET-MAD or PET-OMat) where that lies near the starting structure, and from the starting structure too where the guess goes far. A few collinear magnetic orders are tried wherever a moment survives, and the relaxation keeps the starting symmetry unless such an order lowers it. All this is at 0 K, for perfectly ordered crystals, without zero-point energy, spin–orbit coupling, a Hubbard U or long-range dispersion forces. VASP gives the energies, forces and stresses, and our own optimiser moves the atoms and the cell, with the stress corrected for the finite cutoff.", "caveats": ["Real VO has many of both its V and its O sites empty. This is the ideal structure, with none empty."]}, "values": {"volume_Å3_per_atom": 9.74, "density_g_per_cm3": 5.71, "formation_energy_eV_per_atom": -2.248, "cohesive_energy_eV_per_atom": 5.97, "band_gap_eV": 1.58, "least_direct_gap_eV": 1.92, "magnetic_order": "antiferromagnetic", "net_spin_moment_μB_per_formula_unit": 0.0, "largest_atomic_spin_moment_μB": 2.05}, "structure": {"origin_choice": 2, "cell": {"a": 3.152, "b": 4.248, "c": 2.909}, "sites": [["V", "2a", 0.25, 0.25, 0.2052], ["O", "2b", 0.25, 0.75, 0.2902]], "relaxed_in": "r²SCAN", "starting_structure": "a calculated one from the Materials Project", "before_relaxation": {"space_group": "Fm-3m", "cell": {"a": 4.419}, "sites": [["V", "4a", 0, 0, 0], ["O", "4b", 0.5, 0.5, 0.5]]}}, "notes_on_the_results": {"notes": ["Relaxed VO: space group Pmmn, 4 atoms in the primitive cell, 9.74 Å³ per atom, 5.71 g/cm³", "The crystal began in space group Fm-3m with 2 atoms in the primitive cell, and lost some of that symmetry.", "Neighbours: V has 6 O (4 at 2.14 and 2 at 2.15 Å) [VO₆ octahedron, angles 85 to 95°]. O has 6 V (4 at 2.14 and 2 at 2.15 Å). The shortest V–V distance is 2.90 Å.", "Formation energy: −2.248 eV per atom, from bcc V (space group Im-3m) and O₂ molecules.", "Cohesive energy: 5.97 eV per atom, from free atoms. The elements' own are V 4.65, O 2.81. These all leave out spin–orbit coupling, which usually lowers a free atom's energy more than a bound one's, and so would probably lower the crystal's cohesive energy by up to about 0.02 eV per atom.", "Magnetism: antiferromagnetic, with no net moment. Spins are opposed in all of the V–V pairs at 2.90 Å and in none at 3.15 Å. The spins form (001) layers 1.2 to 1.7 Å apart, two up and two down. In the usual cubic axes of the undistorted crystal, they are (110) layers. The pairs that O bridges at over 140° are V–O–V at 4.25 Å (167°), all parallel; and V–O–V at 4.29 Å (179°), all opposed. The moments within atomic spheres, whose radii are about 0.4 of each atom's shortest bond and so grow with it, are V ±2.05 μB.", "This is the lowest state found from nine collinear starts. On the structure relaxed from parallel spins, rougher runs with fewer k-points give the states these energies in meV per V, by the share of V–V pairs that are opposed: 2/3 at 3.09 Å and 1/3 at 4.36 Å, −378; 2/3 at 3.09 Å and none at 4.36 Å, −350; 7/12 at 3.09 Å and half at 4.36 Å, −339; this order (half at 3.09 Å and 2/3 at 4.36 Å), −316; half at 3.09 Å and all at 4.36 Å, −313; parallel, 0. With each relaxed and with the full k-points, this state lies 451 meV per V below parallel spins. The order that is lowest in the list was relaxed too, and ended clearly higher. The list leaves out further states, from −215 up. In the list, the state at 0 is a metal.", "Band gap (r²SCAN): 1.58 eV, indirect. The least direct gap is 1.92 eV. That is in the zone of the magnetic cell, which is twice as large as the crystal's primitive cell and folds its bands."]}, "run_times": {"this_calculation": ["The learned potential PET-OMat, first guess at the structure, which DFT may not use (2 atoms): 6 s on 4 vCPUs (AMD EPYC).", "VASP, r²SCAN single point, 15 runs: from 15 s (2 atoms, 9×9×9 k-mesh, light settings) to 3.9 min (8 atoms, 240 k-points, spin-polarised) on 4 vCPUs (AMD EPYC), summing to 25 min.", "The learned potential PET-OMat, finite-difference Hessian to precondition DFT's relaxation, 11 runs: from 8 s to 9 s (both of those: 8 atoms) on 4 vCPUs (AMD EPYC), summing to 91 s.", "VASP, r²SCAN relaxation, 8 runs (spin-polarised): from 72 s (2 atoms, 13×13×13 k-mesh, 2 steps) to 9.2 min (8 atoms, 128 k-points, 4 steps) on 4 vCPUs (AMD EPYC), summing to 32 min.", "VASP, r²SCAN relaxation, 3 runs (8 atoms, spin-polarised): from 1.8 min (256 k-points, 2 steps) to 4.2 min (72 k-points, 4 steps) on 16 vCPUs (AMD EPYC), summing to 7.8 min.", "VASP, r²SCAN single point with band energies (8 atoms, 240 k-points, bands at 192 k-points, spin-polarised): 4.2 min on 16 vCPUs (Intel Xeon).", "Together these used 7.1 vCPU-hours."]}}